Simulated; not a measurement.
{"formula": "Sc5ZrP6", "space_group": "C2/m", "property": "electric field gradients and quadrupole couplings", "method": {"name": "r²SCAN", "program": "dft", "known_error": "In our tests on 74 crystals, 83 quadrupole couplings of various elements lay typically 10% from the measured ones, and within 25% four times in five, though small ones can be far off."}, "notes": ["The gradients are for atoms at rest. Vzz is the tensor's principal value of largest size. A coupling is the size of eQVzz/h, for the isotope's tabulated quadrupole moment Q (Stone, IAEA, INDC(NDS)-0833, 2021). A site's number counts its element's sites in the structure's order."], "caution": "Some of these results are doubtful; see the notes after them.", "structure": {"cell": {"a": 6.501, "b": 11.257, "c": 6.502, "beta": 109.44}, "sites": [["Sc", "2a", 0, 0, 0], ["Sc", "4g", 0, 0.3332, 0], ["Sc", "4h", 0, 0.1667, 0.5], ["Zr", "2d", 0, 0.5, 0.5], ["P", "4i", 0.2504, 0, 0.7497], ["P", "8j", 0.2502, 0.1665, 0.25]], "relaxed_in": "r²SCAN", "starting_structure": "a calculated one from the Alexandria database"}, "values": {"sites": {"Sc1": {"Vzz_1e21_V_per_m2": -0.34, "asymmetry": 0.72, "Vzz_axis": "along b", "isotope": "45Sc", "quadrupole_coupling_size_MHz": 1.82, "highest_NQR_line_MHz": 0.368}, "Sc2": {"Vzz_1e21_V_per_m2": -0.21, "asymmetry": 0.1, "Vzz_axis": "at 25° to its shortest bond (to P)", "isotope": "45Sc", "quadrupole_coupling_size_MHz": 1.12, "highest_NQR_line_MHz": 0.239}, "Sc3": {"Vzz_1e21_V_per_m2": -0.18, "asymmetry": 0.03, "Vzz_axis": "at 54° to its shortest bond (to P)", "isotope": "45Sc", "quadrupole_coupling_size_MHz": 0.975, "highest_NQR_line_MHz": 0.209}, "Zr": {"Vzz_1e21_V_per_m2": null}, "P1": {"Vzz_1e21_V_per_m2": 0.16, "asymmetry": 0.05}, "P2": {"Vzz_1e21_V_per_m2": -0.15, "asymmetry": 0.41}}}, "ground_state": {"method": "r²SCAN", "program": "dft", "energy_above_hull_meV_per_atom": 0, "magnetic_order": "none"}, "notes_on_the_results": {"notes": ["In 10²¹ V/m², Vzz comes out as +0.15 (asymmetry 0.24) at Zr. That isn't given as a value, since it changes much with the k-points.", "At Sc1, a coarser mesh of k-points changes the gradient by 6%.", "At Sc2, a coarser mesh of k-points changes the gradient by 7%.", "At Sc3, a coarser mesh of k-points changes the gradient by 8%.", "At P1 and P2, a coarser mesh of k-points may change the gradient by up to a quarter, or by 0.04 × 10²¹ V/m² where it is small."]}, "run_times": {"this_property": ["r²SCAN single point with electric field gradients, 2 runs (12 atoms): 10 s (448 k-points) and 20 s (864 k-points) on 16 vCPUs (AMD EPYC)."]}}